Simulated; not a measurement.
{"material": "amorphous Hf₅₂Sc₄₈ oxynitride with 29% N", "nominal_atomic_percent": {"Hf": 20.5, "N": 17.57, "O": 43.02, "Sc": 18.92}, "how_its_cells_were_made": "The learned potential PET-MAD-S 1.6 cooled 6 melts of about 99 atoms (starting temperature 4400 to 4500 K) at 96 to 890 K/ps, with its pressure corrected to DFT's, to 45% of their starting temperature, and then to 300 K in a few ps. VASP, in r²SCAN+rVV10 without spin, then relaxed each glass's atoms and volume at 0 K. Springs kept the hot anions from pairing. So fast a quench leaves more disorder than a real glass has, and the composition may really crystallise or unmix.", "cell": "Number 2 of 6. One cell's values scatter about the glass's.", "atoms_in_the_cell": {"Hf": 21, "N": 18, "O": 42, "Sc": 18}, "structure": {"method": "A learned potential's quench, last relaxed in r²SCAN+rVV10 by our DFT code.", "cubic_cell_side_angstrom": 10.78, "positions_angstrom": {"Hf": [[5.42, 0.13, 5.14], [8.86, 3.34, 2.15], [3.19, 9.71, 0.46], [8.16, 7.52, 3.93], [8.42, 7.81, 8.6], [0.25, 9.19, 3.61], [9.28, 10.26, 6.76], [0.05, 4.14, 10.58], [2.59, 6.05, 10.51], [2.79, 0.27, 3.37], [0.71, 9.92, 8.83], [7.57, 5.1, 6.78], [3.8, 1.47, 9.67], [9.61, 2.37, 8.14], [6.76, 3.49, 10.0], [0.36, 6.08, 3.03], [6.04, 7.97, 6.17], [6.44, 10.71, 8.43], [8.29, 6.24, 1.18], [4.66, 5.8, 8.07], [3.73, 8.82, 8.21]], "N": [[6.99, 6.42, 5.2], [0.04, 0.67, 7.62], [4.48, 10.31, 9.61], [9.93, 4.98, 1.55], [9.84, 7.72, 2.42], [4.12, 7.29, 6.74], [6.81, 9.19, 4.45], [9.01, 3.51, 6.61], [2.2, 9.79, 7.5], [3.73, 4.4, 6.22], [7.02, 7.65, 2.03], [6.53, 1.25, 3.83], [10.18, 8.67, 7.88], [6.15, 4.3, 8.14], [1.74, 9.73, 2.1], [8.99, 7.47, 10.52], [4.23, 7.14, 9.61], [1.39, 7.55, 4.33]], "O": [[0.6, 6.06, 10.04], [7.35, 9.43, 9.74], [1.08, 5.54, 6.57], [6.45, 3.82, 5.49], [7.55, 9.21, 7.18], [3.12, 4.82, 8.96], [5.14, 9.78, 7.0], [1.71, 6.81, 1.6], [6.6, 6.88, 7.85], [6.3, 1.26, 6.55], [10.36, 9.91, 10.72], [9.11, 6.29, 7.42], [4.55, 3.54, 3.28], [3.25, 2.07, 7.86], [4.62, 2.63, 0.39], [4.18, 6.45, 3.91], [4.28, 0.18, 1.8], [9.81, 5.94, 4.66], [3.67, 1.25, 5.11], [9.38, 2.97, 3.97], [1.89, 4.1, 0.45], [4.13, 9.54, 4.01], [9.82, 10.6, 2.5], [8.3, 0.77, 8.17], [8.91, 0.65, 5.22], [2.06, 0.61, 10.5], [1.31, 2.76, 5.89], [8.72, 3.48, 9.64], [6.81, 5.38, 0.01], [9.56, 8.76, 5.08], [1.96, 8.5, 10.08], [2.31, 2.09, 2.73], [4.28, 8.29, 1.43], [10.29, 2.38, 0.92], [7.31, 2.58, 1.03], [5.83, 1.8, 9.09], [7.04, 10.51, 1.69], [7.47, 4.85, 2.72], [0.51, 3.29, 8.79], [4.07, 5.48, 1.06], [1.55, 4.66, 3.93], [1.25, 10.66, 4.69]], "Sc": [[1.84, 0.76, 6.47], [8.11, 10.69, 3.57], [7.81, 2.33, 5.26], [5.72, 9.21, 2.56], [5.78, 5.03, 3.94], [0.19, 7.81, 0.4], [3.41, 3.62, 1.63], [2.04, 3.91, 7.51], [5.13, 2.93, 6.96], [3.02, 7.77, 3.01], [10.61, 7.11, 6.3], [2.83, 6.17, 5.46], [0.38, 0.58, 1.15], [8.4, 9.34, 0.66], [5.87, 1.51, 1.9], [2.9, 3.22, 4.55], [10.59, 4.02, 5.29], [5.39, 6.81, 0.5]]}}, "density": {"method": "The volume that VASP's r²SCAN+rVV10 gave after the learned potential's quench.", "known_error": "It was 4% from the measured density (root mean square) in 45 oxide glasses and dense films.", "g_per_cm3": 7.27}, "thermal_conductivity": {"method": "Calculated by the harmonic theory of Allen and Feldman, in r²SCAN+rVV10 without spin, by our plane-wave PAW DFT code. That relaxed the cell's atoms again at its volume, to 0.003 eV/Å, and found its force constants by perturbation theory, at 500 eV and Γ. They were interpolated to 4×4×4 wavevectors, with the long-ranged forces of the Born charges. A mode's diffusivity sums its couplings to the others by the heat flux, and we gave that sum's delta function a Gaussian's standard deviation of 1.2 meV, which is four spacings of the lower half of the modes. The modes have Bose–Einstein statistics, and the structure is frozen at every temperature. Anharmonicity, the long free paths of sound waves, any electrons' heat and a film's interfaces are left out.", "known_error": "It usually reads low, and it failed its check on films. For about 55 bulk oxide glasses at room temperature, it gave a median 0.8 of the measured value, and 0.65 to 1.1 for eight in ten. About a quarter of those were measured as diffusivities, which we multiplied by our own heat capacities. For 19 oxide and nitride films the median was 0.8 too, but that range was 0.5 to 1.6, and it predicted the changes between one laboratory's films no better than assuming none. In–Zn and In–Ga–Zn oxides read 0.45 to 0.75, and no oxide of Hf or Zr could be checked. Other temperatures are nearly unchecked, and the cold values can be much lower still, as Si₃N₄'s was at 100 K.", "at_300_k_w_per_m_k": 0.824, "along_x_y_and_z_at_300_k_w_per_m_k": [0.86, 0.844, 0.768], "by_temperature_w_per_m_k": {"100 K": 0.379, "150 K": 0.543, "200 K": 0.668, "250 K": 0.759, "300 K": 0.824, "400 K": 0.904, "500 K": 0.948, "600 K": 0.975}}, "dielectric_response": {"method": "Perturbation theory in r²SCAN+rVV10 by our DFT code, on a shifted 2×2×2 mesh, with the ions' part from the harmonic modes at Γ. One soft mode can dominate that part in a cell.", "known_error": "These weren't themselves checked against measurements. In 356 oxide cells both constants were a median 2% above those of a method in VASP, whose static constant erred by about 25% against measured oxides. That one was 1.6 to 1.8 times too high for five of nine films with much La or Zr, and only 0.4 to 0.6 of the four highest measured constants, those of Nb₂O₅, SrTa₂O₆, LaLuO₃ and a bismuth borate.", "electronic_dielectric_constant": 5.21, "static_dielectric_constant": 22.4, "mean_born_charges_e": {"Hf": 4.81, "N": -3.23, "O": -2.65, "Sc": 3.81}}, "notes_on_the_results": {"remarks": ["2 of the 6 melts showed Bragg peaks at first, and ended amorphous only when cooled again, faster."]}, "run_times": ["r²SCAN+rVV10 relaxation, perturbation theory with a field and Allen–Feldman sums in our DFT code (99 atoms): 686 s on 16 vCPUs (AMD EPYC)."]}